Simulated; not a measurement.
{"formula": "Mg2Pd4Zn3", "space_group": "C2/m", "property": "optical response and colour of a metal", "method": {"name": "r²SCAN", "program": "dft", "known_error": "In our tests on 21 metals, its reflectance near 633 nm missed the measured one by 4 percentage points in the median, but by 19 to 28 in copper, TiN and AuAl₂, and in an earlier test by 38 in VN."}, "notes": ["The spectrum is that of independent particles, without local fields or spin–orbit coupling. The free electrons' damping isn't calculated, but taken as 0.1 eV. The transitions between bands are smeared by 0.1 eV, and their lifetimes, which would smooth peaks and dips, are left out.", "A reflectance is a flat surface's at normal incidence, and the colour is that of its mirror reflection in daylight. They and ε are means over polarisations. The film is free-standing and has that mean ε, and the sunlight is AM1.5G. The sphere is far smaller than the wavelength, and a value for a range is a mean over photon energy.", "The lowest plasmon is taken as the first energy at which ε₁ rises through zero with an ε₂ under 2, or under 5 if that zero is sharp."], "structure": {"cell": {"a": 7.863, "b": 4.157, "c": 8.169, "beta": 97.13}, "sites": [["Mg", "4i", 0.324, 0, 0.7801], ["Pd", "4i", 0.0158, 0, 0.3311], ["Pd", "4i", 0.3372, 0, 0.1091], ["Zn", "2a", 0, 0, 0], ["Zn", "4i", 0.3443, 0, 0.4369]], "relaxed_in": "r²SCAN", "starting_structure": "a calculated one from the Alexandria database"}, "values": {"unscreened_plasma_energy_of_free_electrons_eV": 6.63, "least_unscreened_plasma_energy_over_polarisations_eV": 5.24, "polarisation_of_plasmon_and_onset": "in the direction in which the crystal conducts best", "lowest_plasmon_eV": null, "interband_onset_eV": null, "reflectance_percent": {"450 nm": 51, "550 nm": 68, "633 nm": 74, "650 nm": 75}, "permittivity_at_633_nm": {"ε1": -13, "ε2": 11}, "interband_ε2": {"0.5 eV": 46, "0.75 eV": 34, "1 eV": 25, "1.25 eV": 18, "1.5 eV": 15, "2 eV": 9.9, "3 eV": 6.2, "5 eV": 5.8}, "plasmonic_quality_−ε1/ε2_at_633_nm": 1.2, "colour_CIELAB": {"L*": 86, "a*": 0, "b*": 15, "C*": 15}, "sunlight_absorbed_by_an_opaque_piece_percent": 27, "daylight_through_a_10_nm_film_percent": 40, "width_of_hyperbolic_range_eV": 0.0, "absorption_of_a_small_sphere_in_water_um2_per_um3": {"400 to 700 nm": 31, "700 to 1350 nm": 3.4}, "mean_interband_ε2_from_800_to_2500_nm": 26}, "ground_state": {"method": "r²SCAN", "program": "dft", "energy_above_hull_meV_per_atom": 36, "magnetic_order": "none"}, "notes_on_the_results": {"notes": ["The free electrons' plasma energy is 6.63 eV (7.8 at 20° from a, 6.6 along b and 5.2 at 27° from c). The plasmon is given for light polarised in the direction in which the crystal conducts best. That polarisation's ε₁ first rises through zero at 7.61 eV, but with an ε₂ of 3.0 that is too damped to count as a plasmon. With such a loss a zero counts only if its width is under a fifth of its energy, and this one's width is more than that energy. That polarisation has no plasmon up to 24 eV.", "For light polarised in the direction in which the crystal conducts best, the ε₂ of the transitions between bands is already over 1 at 0.3 eV, the lowest energy that is looked at, so no onset is given.", "At 633 nm, by axis, ε is −14 + 11i along b, −13 + 15i at 46° from c and −12 + 6.8i at 39° from a. Depending on the polarisation, the reflectance runs from 70 to 80%, a contrast of 10 points.", "The absorption of a small sphere of it in water has no strong, clear peak between 0.5 and 5 eV, but rises to 83 μm² per μm³ by 5 eV. The sphere's plasmon needs ε₁ near −3.5 and a small ε₂.", "From 7.00 eV to 7.93 eV, ε₁ is negative for one polarisation and positive for another, and that is the widest of several such stretches. But to count as hyperbolic it has to be larger in size than ε₂ in both, and no such range is 0.05 eV wide. Within that stretch it comes nearest at 7.65 eV, where ε is −0.17 + 3.0i nearly perpendicular to the ab plane and 0.18 + 3.1i along b."]}, "run_times": {"this_property": ["r²SCAN single point with independent-particle optics (9 atoms, 484 k-points, 127 bands, k·p interpolation between the k-points): 2.6 min on 4 vCPUs (AMD EPYC)."]}}